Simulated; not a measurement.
{"formula": "LiInS2", "space_group": "Pna2_1", "property": "electric field gradients and quadrupole couplings", "method": {"name": "r²SCAN", "program": "dft", "known_error": "In our tests on 74 crystals, 83 quadrupole couplings of various elements lay typically 10% from the measured ones, and within 25% four times in five, though small ones can be far off."}, "notes": ["The gradients are for atoms at rest. Vzz is the tensor's principal value of largest size. A coupling is the size of eQVzz/h, for the isotope's tabulated quadrupole moment Q (Stone, IAEA, INDC(NDS)-0833, 2021). A site's number counts its element's sites in the structure's order.", "Spin–orbit coupling is left out, which can move the gradients at and beside In. In our tests it moved some heavy elements' by next to nothing, and Bi's in Bi₂Se₃ by over half.", "The remaining notes are on the crystal's structure and ground state.", "The gap in r²SCAN is typically 20 to 30% too narrow, by our tests."], "caution": "Some of these results are doubtful; see the notes after them.", "values": {"sites": {"Li": {"Vzz_1e21_V_per_m2": 0.014, "asymmetry": 0.71, "isotope": "7Li", "quadrupole_coupling_size_MHz": 0.013, "highest_NQR_line_MHz": 0.007}, "In": {"Vzz_1e21_V_per_m2": 0.74, "asymmetry": 0.85, "Vzz_axis": "towards a neighbouring S", "isotope": "115In", "quadrupole_coupling_size_MHz": 13.8, "highest_NQR_line_MHz": 2.15}, "S1": {"Vzz_1e21_V_per_m2": -10.2, "asymmetry": 0.74, "isotope": "33S", "quadrupole_coupling_size_MHz": 17.2, "highest_NQR_line_MHz": 9.33}, "S2": {"Vzz_1e21_V_per_m2": -10.3, "asymmetry": 0.71, "isotope": "33S", "quadrupole_coupling_size_MHz": 17.2, "highest_NQR_line_MHz": 9.31}}}, "structure": {"cell": {"a": 6.934, "b": 8.095, "c": 6.527}, "sites": [["Li", "4a", 0.0852, 0.1242, 0], ["In", "4a", 0.0812, 0.6256, 0.0019], ["S", "4a", 0.081, 0.6279, 0.3818], ["S", "4a", 0.083, 0.1231, 0.3751]], "relaxed_in": "r²SCAN", "starting_structure": "a measured one from the Crystallography Open Database"}, "ground_state": {"method": "r²SCAN", "program": "dft", "energy_above_hull_meV_per_atom": 0, "magnetic_order": "none"}, "notes_on_the_results": {"notes": ["By Löwdin's projections, In's p orbital along the axis of Vzz holds 0.50 electrons, and the two across it 0.50 each on average. These counts move charge from anions to cations, so they compare only between sites with like neighbours, and to about 0.03 electron. In our tests an imbalance of under 0.2 electron followed the gradient poorly.", "Where the asymmetry is near 1, Vzz's sign and axis say little."]}, "run_times": {"this_property": ["r²SCAN single point with electric field gradients (16 atoms, 120 k-points): 25 s on 4 vCPUs (AMD EPYC).", "r²SCAN single point (16 atoms, 120 k-points): 28 s on 4 vCPUs (AMD EPYC).", "Together these used 3.5 vCPU-minutes."]}}